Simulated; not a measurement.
{"formula": "Ag3AuTe2", "space_group": "Ibam", "property": "orbital make-up of the electronic states", "method": {"name": "r²SCAN+rVV10, with Löwdin's projections of the states", "program": "our DFT code", "known_error": "In our tests on 61 crystals, our DFT code and VASP agreed within 0.05 eV on a centre and 1 point on a share nine times in ten, but another choice of orbitals often changes a share by 10 to 60% of itself, and typically moves a centre by 0.1 eV, or by 0.3 for an early metal's d and 0.7 for a metal's p."}, "notes": ["Our DFT code projects the states on free atoms' orbitals, made orthogonal by Löwdin's method, and our own script averages over energy, so counts and shares are approximate.", "A shell's centre is the mean energy of the middle 80% of its filled states, over all its element's atoms, and its marks are the means around their 10% and 90% points. Its count includes its share of the bonds, so a formally empty shell has one too.", "Energies are from the Fermi level, and states are counted down to −12 eV, or −17 for Te 5s and Te 5p. A shell may have gaps between its marks, so its centre is a mean and needn't be a level. Weight in a distant band can pull a mark far out, and the centre too.", "Densities of states are of both spins, and are converged to about 5%, except beside narrow peaks and in dips. Those at the Fermi level are averaged over about 0.1 eV, so beside a steep edge they take in its tail.", "The rest of the states lies in shells that aren't named, such as most elements' outer s, or in no orbital, as between the atoms. Most metals' empty p shells aren't projected on, so their neighbours' counts and shares take in part of that weight.", "These states are calculated without spin–orbit coupling, which would split Au 5d and Te 5p.", "The remaining notes are on the crystal's structure and ground state.", "r²SCAN+rVV10 puts Cu's and Ag's filled d levels too high, so such a compound's gap is typically 0.6 to 1.1 eV too narrow, and can close."], "caution": "Some of these results are doubtful; see the notes after them.", "values": {"filled_shells": {"Ag 4d": {"electrons_per_atom": 9.9, "centre_eV": -4.03, "lower_mark_eV": -5.1, "upper_mark_eV": -2.7}, "Au 5d": {"electrons_per_atom": 9.7, "centre_eV": -4.09, "lower_mark_eV": -5.6, "upper_mark_eV": -2.7}, "Te 5s": {"electrons_per_atom": 1.8, "centre_eV": -11.44, "lower_mark_eV": -11.9, "upper_mark_eV": -6.5}, "Te 5p": {"electrons_per_atom": 4.7, "centre_eV": -2.86, "lower_mark_eV": -5.7, "upper_mark_eV": -0.4}}, "states_at_the_fermi_level_per_eV_per_atom": 0.098, "mean_states_per_eV_per_atom_in_ranges_from_the_fermi_level": {"−1.5 to 0 eV": 0.59, "−0.3 to 0 eV": 0.6, "0 to 0.3 eV": 0.026, "0 to 1.5 eV": 0.11}, "shares_at_the_fermi_level_percent": {"Te 5p": 66, "Ag 4d": 17, "Au 5d": 4, "Te 5s": 1, "the rest": 12}, "states_at_the_fermi_level_per_eV_per_atom_of_its_element": {"Ag 4d": 0.033, "Au 5d": 0.025, "Te 5s": 0.002, "Te 5p": 0.19}}, "structure": {"cell": {"a": 7.48, "b": 10.156, "c": 7.737}, "sites": [["Ag", "4a", 0, 0, 0.25], ["Ag", "8g", 0, 0.2902, 0.25], ["Au", "4d", 0.5, 0, 0], ["Te", "8j", 0.2081, 0.1431, 0]], "relaxed_in": "r²SCAN+rVV10", "starting_structure": "a calculated one from the Alexandria database"}, "ground_state": {"method": "r²SCAN+rVV10", "program": "our DFT code", "energy_above_hull_meV_per_atom": 85, "magnetic_order": "none"}, "notes_on_the_results": {"notes": ["Averaged over about 0.1 eV, the curve that gives the ranges' means has 0.228 at its own Fermi level, so the figures at the Fermi level depend much on how the states are smeared and sampled.", "Within 1.5 eV of the Fermi level the density of states, per eV and atom and averaged over about 0.1 eV, is highest (0.70) at −0.95 eV. Within 1.5 eV of the Fermi level it is lowest (0.023) at +0.25 eV.", "The remaining notes are on the crystal's structure and ground state.", "Another structure of this formula, a measured one (COD 1509890) in space group I4_132, lies 82 meV per atom below the crystal.", "Spin–orbit coupling takes the ground state's density of states at the Fermi level from 0.10 to 0.04 per eV per atom."]}, "run_times": {"this_property": ["Our DFT code, r²SCAN+rVV10 single point with density of states (12 atoms, 7×7×7 k-mesh, 12×12×12 k-mesh for the density of states): 36 s on 16 vCPUs (AMD EPYC)."]}}